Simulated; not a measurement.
{"formula": "Ca3Pd", "space_group": "Pnma", "property": "orbital make-up of the electronic states", "method": {"name": "r²SCAN, with Löwdin's projections of the states", "program": "our DFT code", "known_error": "In our tests on 61 crystals, our DFT code and VASP agreed within 0.05 eV on a centre and 1 point on a share nine times in ten, but another choice of orbitals often changes a share by 10 to 60% of itself, and typically moves a centre by 0.1 eV, or by 0.3 for an early metal's d and 0.7 for a metal's p."}, "notes": ["Our DFT code projects the states on free atoms' orbitals, made orthogonal by Löwdin's method, and our own script averages over energy, so counts and shares are approximate.", "A shell's centre is the mean energy of the middle 80% of its filled states, over all its element's atoms, and its marks are the means around their 10% and 90% points. Its count includes its share of the bonds, so a formally empty shell has one too.", "Energies are from the Fermi level, and states are counted down to −12 eV. A shell may have gaps between its marks, so its centre is a mean and needn't be a level. Weight in a distant band can pull a mark far out, and the centre too.", "Densities of states are of both spins, and are converged to about 5%, except beside narrow peaks and in dips. Those at the Fermi level are averaged over about 0.1 eV, so beside a steep edge they take in its tail.", "The rest of the states lies in shells that aren't named, such as most elements' outer s, or in no orbital, as between the atoms. Most metals' empty p shells aren't projected on, so their neighbours' counts and shares take in part of that weight.", "The empty d shell of Ca is projected on for the shares, and not for the counts.", "The d shell of Ca is wide enough to take in part of the neighbours' states, so its weight at the Fermi level can be too high."], "structure": {"cell": {"a": 7.716, "b": 9.801, "c": 6.662}, "sites": [["Ca", "4c", 0.0426, 0.25, 0.1456], ["Ca", "8d", 0.1698, 0.0676, 0.6654], ["Pd", "4c", 0.3775, 0.25, 0.9532]], "relaxed_in": "r²SCAN", "starting_structure": "a calculated one from the Materials Project"}, "values": {"filled_shells": {"Pd 4d": {"electrons_per_atom": 9.7, "centre_eV": -2.97, "lower_mark_eV": -3.2, "upper_mark_eV": -2.8}}, "states_at_the_fermi_level_per_eV_per_atom": 0.59, "mean_states_per_eV_per_atom_in_ranges_from_the_fermi_level": {"−1.5 to 0 eV": 0.51, "−0.3 to 0 eV": 0.64, "0 to 0.3 eV": 0.6, "0 to 1.5 eV": 1.0}, "shares_at_the_fermi_level_percent": {"Ca 3d": 59, "Pd 4d": 3, "the rest": 38}, "states_at_the_fermi_level_per_eV_per_atom_of_its_element": {"Ca 3d": 0.46, "Pd 4d": 0.074}}, "ground_state": {"method": "r²SCAN", "program": "our DFT code", "energy_above_hull_meV_per_atom": 0, "magnetic_order": "none"}, "notes_on_the_results": {"notes": ["Within 1.5 eV of the Fermi level the density of states, per eV and atom and averaged over about 0.1 eV, is highest (1.52) at +0.95 eV. Within 1.5 eV of the Fermi level it is lowest (0.41) at −0.75 eV."]}, "run_times": {"this_property": ["Our DFT code, r²SCAN single point with density of states, 2 runs (16 atoms, 120 k-points, 630-point k-mesh for the density of states): 40 to 47 s each on 16 vCPUs (AMD EPYC).", "Of these, the runs added for the analysis of the shells (methods run: r²SCAN) used 13 vCPU-minutes.", "Of these, the runs added for the analysis of the Fermi level (methods run: r²SCAN) used 11 vCPU-minutes.", "A calculation may also rest on runs that weren't added for it."]}}